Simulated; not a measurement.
{"title": "Ge₂H₆(g) → GeH₃* + GeH₃*, at whichever two nearby dimer atoms give the lowest path (bare Ge and bare Ge) on Ge(001)-2×1", "sort": "dissociative adsorption", "process": "epitaxy on Ge from the vapour, or its doping, pretreatment or contamination", "equation": "Ge₂H₆(g) → GeH₃* + GeH₃*", "surface": "Ge(001)-2×1: rows of dimers, eight to a cell. It is clean. The site is whichever two nearby dimer atoms give the lowest path (Ge and Ge), which are bare. In the equation, * marks a group on the surface.", "molecules": ["digermane"], "series": [{"series": "dissociative adsorption, as the crystal changes (reaction: Ge₂H₆(g) → GeH₃* + GeH₃*; face: (001)-2×1; cover of the other sites: none; site: whichever two nearby dimer atoms give the lowest path)", "what_changes": "the crystal", "here": "Ge, at whichever two nearby dimer atoms give the lowest path (bare Ge and bare Ge)"}, {"series": "dissociative adsorption, as the reaction changes (crystal: Ge; face: (001)-2×1; cover of the other sites: none; at whichever two nearby dimer atoms give the lowest path (bare Ge and bare Ge))", "what_changes": "the reaction", "here": "Ge₂H₆(g) → GeH₃* + GeH₃*"}, {"series": "dissociative adsorption, as the strain changes (reaction: Ge₂H₆(g) → GeH₃* + GeH₃*; crystal: Ge; face: (001)-2×1; cover of the other sites: none; at whichever two nearby dimer atoms give the lowest path (bare Ge and bare Ge))", "what_changes": "the strain", "here": "none"}, {"series": "dissociative adsorption, as the top layers change (reaction: Ge₂H₆(g) → GeH₃* + GeH₃*; crystal: Ge; face: (001)-2×1; cover of the other sites: none; site: whichever two nearby dimer atoms give the lowest path)", "what_changes": "the top layers", "here": "the crystal's own, at whichever two nearby dimer atoms give the lowest path (bare Ge and bare Ge)"}], "method": {"slab": "The slab has 7 atomic layers, and was built at the bulk's r²SCAN+rVV10 lattice constants. Its lowest two layers are held, as is the underside's ending of H. The top's reconstruction and cover were chosen, and weren't tested against others. For this record DFT relaxed all but the 64 held atoms of the slab's 144 (Ge₁₁₂H₃₂), in a periodic cell of 16.00 by 16.00 Å at 90° (2.56 nm²) that is 27.5 Å high.", "dft": "Plane-wave PAW DFT in our DFT code, with a cutoff of 510 eV (around which the plane waves fade out), the single k-point (0.25, 0.25), Gaussian smearing of 0.02 eV and a dipole correction. Each gas is one molecule in a box, at the same cutoff. Structures were converged on r²SCAN+rVV10's own forces, to 0.03 eV/Å unless a doubt says otherwise, by our optimiser, in which a learned potential only chooses the next point. Each energy is then a single point with a search for lower electronic states, magnetic ones included. The values in HSE06-D3(BJ), rev-vdW-DF2 and RPBE are such single points on r²SCAN+rVV10's structures, and not those methods' own minima or saddles. RPBE has no dispersion term, so can put a state that dispersion binds, as it does a large adsorbed molecule, far too high.", "search": "Paths were searched with the potential PET-MAD (PET-MAD-S 1.6, learned from r²SCAN without spin), with D3(BJ) added. From 10 choices of reacting atoms it relaxed 112 poses with the bonds half made, tried to climb from 18 of them to saddles, and drove the bonds from 26 other starts, and found 2 paths, repeats included. The choices were of these sorts: the two halves go to the two atoms of one dimer; the two halves go to neighbouring atoms of two dimers in one row; the two halves go to facing atoms of two dimer rows; the two halves go to opposite ends of two neighbouring dimers. One of the lowest paths was then tried in DFT. Each saddle has a negative curvature in DFT, and was followed down on both sides. A lower path, or another reaction altogether, may exist. Any barrier between the gas and the path's start wasn't searched for in DFT.", "zero_point_terms": "They are harmonic, from the vibrations of 16 atoms at and around the reacting bonds, with all the others held. Each is for r²SCAN+rVV10's own states, and needn't suit a method whose value is between others.", "warnings": "The optimiser's points go through the program's interface for dynamics, which can warn of a trajectory's energy whenever the search jumps to an unrelated structure. A real change of electronic state at a given structure shows against its single point, and is then listed as a doubt."}, "known_errors": ["This sort of step missed our check against measurements. Against 3 measured activation energies of hydrides' and HCl's sticking on Si(001) and Ge(001), with zero-point terms added and the lowest of our mechanisms for each, r²SCAN+rVV10 was off by 0.33 eV on average (98% of their mean size), and too low in each. On the same structures the error was 0.26 eV (77%) in HSE06-D3(BJ), 0.21 eV (62%) in rev-vdW-DF2, 0.19 eV (57%) in RPBE. An apparent activation energy of sticking is only a rough measure of the saddle's energy from the gas.", "In 94 random steps of this kind, a second search with two to four times the tries found a path more than 0.1 eV lower, or one with no barrier, in 6, where barriers averaged 1.0 eV. Six slower ones hadn't ended, and neither search can find a mechanism that wasn't among its routes.", "On our structures, mostly of non-metals, VASP's single points repeated 133 of r²SCAN+rVV10's barriers to 0.008 eV on average (1% of their mean size), and 159 reaction energies to 0.012 eV (1%). A finer k-mesh moved such values by under 0.01 eV on average (under 1%), and by 0.17 eV at most.", "Energies are electronic ones, extrapolated to no smearing, with no zero-point, thermal or entropy terms and no spin–orbit coupling. They hold for this slab and coverage, and the slab's size wasn't varied for this case."], "reacting_bonds": {"site_and_mechanism": "the two halves go to facing atoms of two dimer rows", "bonds_to_form": ["Ge145–Ge11", "Ge146–Ge10"], "bonds_to_break": ["Ge145–Ge146"]}, "outcome": "One saddle was found on the path.", "values": [{"quantity": "barrier", "definition": "The energy of the saddle less that of the adsorbed complex. The path itself starts 0.09 eV above the latter, and no barrier between those two was calculated.", "eV": {"r²SCAN+rVV10": 0.57, "HSE06-D3(BJ)": 0.56, "rev-vdW-DF2": 0.6, "RPBE": 0.76}, "agreement": "The slab's 3 methods with dispersion span 0.04 eV, or 7% of r²SCAN+rVV10's value.", "zero_point_term_to_add_eV": {"r²SCAN+rVV10": 0.0}}, {"quantity": "saddle's energy from the gas", "definition": "The energy of the saddle less that of the reactants apart. It's negative where the saddle lies below the gas's level.", "eV": {"r²SCAN+rVV10": -0.04, "HSE06-D3(BJ)": -0.23, "rev-vdW-DF2": 0.1, "RPBE": 0.97}, "agreement": "The slab's 3 methods with dispersion disagree on the sign, and span 0.33 eV. RPBE, without dispersion, has the opposite sign to r²SCAN+rVV10.", "zero_point_term_to_add_eV": {"r²SCAN+rVV10": 0.01}}, {"quantity": "reverse barrier", "definition": "The energy of the saddle less that of the path's end.", "eV": {"r²SCAN+rVV10": 1.51, "HSE06-D3(BJ)": 1.45, "rev-vdW-DF2": 1.34, "RPBE": 1.58}, "agreement": "The slab's 3 methods with dispersion span 0.17 eV, or 11% of r²SCAN+rVV10's value.", "zero_point_term_to_add_eV": {"r²SCAN+rVV10": -0.02}}, {"quantity": "largest rise", "definition": "Each method's own largest rise from one state to a later one, between the reactants and the products, among the states that it calculated. In r²SCAN+rVV10 it's from the adsorbed complex to the saddle.", "eV": {"r²SCAN+rVV10": 0.57, "HSE06-D3(BJ)": 0.56, "rev-vdW-DF2": 0.6, "RPBE": 0.97}, "agreement": "The slab's 3 methods with dispersion span 0.04 eV, or 7% of r²SCAN+rVV10's value.", "zero_point_term_to_add_eV": {"r²SCAN+rVV10": 0.0}}, {"quantity": "adsorption energy", "definition": "The energy of the adsorbed complex less that of the reactants apart. It's negative where the gas binds, before it reacts. Only places near the reacting sites were searched.", "eV": {"r²SCAN+rVV10": -0.61, "HSE06-D3(BJ)": -0.79, "rev-vdW-DF2": -0.5, "RPBE": 0.21}, "agreement": "The slab's 3 methods with dispersion agree on the sign, and span 0.29 eV, or 48% of r²SCAN+rVV10's value. RPBE, without dispersion, has the opposite sign to r²SCAN+rVV10.", "zero_point_term_to_add_eV": {"r²SCAN+rVV10": 0.0}}, {"quantity": "reaction energy", "definition": "The energy of the path's end less that of the reactants apart. It's negative where the step releases energy. The product is the minimum in which this path ends, and may not be the lowest.", "eV": {"r²SCAN+rVV10": -1.55, "HSE06-D3(BJ)": -1.68, "rev-vdW-DF2": -1.24, "RPBE": -0.6}, "agreement": "The slab's 3 methods with dispersion agree on the sign, and span 0.44 eV, or 28% of r²SCAN+rVV10's value. RPBE, without dispersion, has the same sign as r²SCAN+rVV10.", "zero_point_term_to_add_eV": {"r²SCAN+rVV10": 0.02}}, {"quantity": "reaction energy to the lowest product found", "definition": "The same equation's energy, to the lowest product of a separate search over sites and conformers, which a learned potential proposed and DFT relaxed. No path to that product was calculated. This case's series take this value. Its route or site, before it relaxed: the two halves go to the two atoms of one dimer. In it Ge11 is bonded to Ge145, Ge23, Ge27 and Ge12; Ge12 is bonded to Ge146, Ge28, Ge24 and Ge11; Ge145 is bonded to H152, H150, H151 and Ge11; Ge146 is bonded to H149, H148, H147 and Ge12.", "eV": {"r²SCAN+rVV10": -1.97, "HSE06-D3(BJ)": -2.14, "rev-vdW-DF2": -1.61, "RPBE": -1.05}, "agreement": "The slab's 3 methods with dispersion agree on the sign, and span 0.53 eV, or 27% of r²SCAN+rVV10's value. RPBE, without dispersion, has the same sign as r²SCAN+rVV10."}], "rate_constants": {"about": "log₁₀ of rates in s⁻¹ over one saddle at one site, by harmonic transition-state theory. Each takes its method's energies, and r²SCAN+rVV10's quantum vibrations of the atoms that the zero-point terms cover, with those under 50 cm⁻¹ raised to that. The spread is that of the methods with dispersion. It isn't the whole error, since tunnelling, other paths, anharmonic motion and the other atoms' entropy are left out. None is given where a barrier is too low for the theory, or from a molecule that the method binds by under 3kT. They haven't been checked against measurements, and aren't rates of growth or etching.", "tables": [{"of": "From the gas over the saddle. It's for a free site and an ideal gas at 1 Torr, and holds while adsorbed molecules mostly desorb again. None is given where they would mostly fill the site.", "rates": [{"celsius": 300, "log10_per_second": {"r²SCAN+rVV10": 1.1, "HSE06-D3(BJ)": 2.8, "rev-vdW-DF2": -0.1, "RPBE": -7.8}, "spread_in_decades": 2.9}, {"celsius": 400, "log10_per_second": {"r²SCAN+rVV10": 1.2, "HSE06-D3(BJ)": 2.6, "rev-vdW-DF2": 0.1, "RPBE": -6.4}, "spread_in_decades": 2.5}, {"celsius": 500, "log10_per_second": {"r²SCAN+rVV10": 1.2, "HSE06-D3(BJ)": 2.5, "rev-vdW-DF2": 0.3, "RPBE": -5.4}, "spread_in_decades": 2.2}]}, {"of": "From the adsorbed complex over the saddle. The molecule can desorb instead, so this doesn't rank gases by how readily they react.", "rates": [{"celsius": 300, "log10_per_second": {"r²SCAN+rVV10": 7.1, "HSE06-D3(BJ)": 7.2, "rev-vdW-DF2": 6.8, "RPBE": null}, "spread_in_decades": 0.4}, {"celsius": 400, "log10_per_second": {"r²SCAN+rVV10": 7.9, "HSE06-D3(BJ)": 8.0, "rev-vdW-DF2": 7.7, "RPBE": null}, "spread_in_decades": 0.3}, {"celsius": 500, "log10_per_second": {"r²SCAN+rVV10": 8.4, "HSE06-D3(BJ)": 8.5, "rev-vdW-DF2": 8.3, "RPBE": null}, "spread_in_decades": 0.2}]}, {"of": "Backwards from the path's end over the saddle.", "rates": [{"celsius": 300, "log10_per_second": {"r²SCAN+rVV10": -0.7, "HSE06-D3(BJ)": -0.2, "rev-vdW-DF2": 0.8, "RPBE": -1.3}, "spread_in_decades": 1.5}, {"celsius": 400, "log10_per_second": {"r²SCAN+rVV10": 1.2, "HSE06-D3(BJ)": 1.7, "rev-vdW-DF2": 2.5, "RPBE": 0.7}, "spread_in_decades": 1.3}, {"celsius": 500, "log10_per_second": {"r²SCAN+rVV10": 2.7, "HSE06-D3(BJ)": 3.1, "rev-vdW-DF2": 3.8, "RPBE": 2.2}, "spread_in_decades": 1.1}]}]}, "states": {"about": "All of these are r²SCAN+rVV10's, unless a key names another method. An atom's number is its place in the cell, and a bonded neighbour is any atom within about 1.3 times the sum of the covalent radii, which at a saddle can be a mere contact. Energies count from the surface before the step, with any arriving gas far away. An imaginary wavenumber is from DFT's curvature along a direction that the optimiser's model gave, so its size is a lower limit. Stiff vibrations are the harmonic ones above 1300 cm⁻¹, of the atoms around the reacting bonds alone. Bader's charges are left out where their basins were doubtful, and on a slab with covalent bonds between like atoms, where their signs can mislead. Löwdin's are on another scale, and are too positive by the electrons that their orbitals miss, as their mean shows. A slab's gap and edges are those of the whole thin slab at its k-points, surface states and underside included, so they aren't the material's own. Those points omit Γ, so they can overstate even the slab's gap, and serve only to compare states. Where a molecule has no bound empty level, its LUMO is a state of its box. The dipole is the whole cell's, and is positive where its positive end is on top.", "in_order": [{"state": "the surface before the step", "is": "a minimum", "bonded_neighbours_Å": {"Ge10": "Ge22 2.53, Ge9 2.53, Ge26 2.53", "Ge11": "Ge27 2.44, Ge23 2.44, Ge12 2.53"}, "loewdin_charges_e": {"Ge10": -0.09, "Ge11": 0.2, "mean of all atoms": 0.03}, "gap_eV": {"r²SCAN+rVV10": 0.72, "HSE06-D3(BJ)": 1.07}, "band_edges_from_the_vacuum_eV": {"r²SCAN+rVV10": {"highest_filled": -5.14, "lowest_empty": -4.41}, "HSE06-D3(BJ)": {"highest_filled": -5.23, "lowest_empty": -4.15}}, "dipole_e_Å": -0.1}, {"state": "the arriving gas", "is": "a molecule of Ge₂H₆", "lengths_Å": {"Ge145–Ge146": 2.4}, "stiff_vibrations_per_cm": [2136, 2141, 2145, 2146, 2155, 2156], "bonded_neighbours_Å": {"Ge145": "H152 1.52, H151 1.52, H150 1.52, Ge146 2.40", "Ge146": "H148 1.52, H149 1.52, H147 1.52, Ge145 2.40"}, "loewdin_charges_e": {"Ge145": 0.28, "Ge146": 0.28, "mean of all atoms": 0.04}, "homo_lumo_gap_eV": {"r²SCAN+rVV10": 6.99, "HSE06-D3(BJ)": 7.16}}, {"state": "the adsorbed complex", "is": "a minimum off the path, the lowest that was found with the gas whole, which may lie at another site", "energy_eV": -0.61, "lengths_Å": {"Ge145–Ge146": 2.41, "H148–Ge14": 1.91, "Ge146–Ge14": 3.26}, "stiff_vibrations_per_cm": [1753, 2131, 2133, 2150, 2157, 2165], "bonded_neighbours_Å": {"Ge14": "H148 1.91, Ge30 2.46, Ge26 2.46, Ge13 2.57", "Ge145": "H152 1.52, H150 1.52, H151 1.52, Ge146 2.41", "Ge146": "H147 1.52, H149 1.53, H148 1.59, Ge145 2.41", "H148": "Ge146 1.59, Ge14 1.91"}, "loewdin_charges_e": {"Ge14": 0.17, "Ge145": 0.28, "Ge146": 0.36, "H148": -0.05, "mean of all atoms": 0.03}, "gap_eV": {"r²SCAN+rVV10": 0.73, "HSE06-D3(BJ)": 1.08}, "dipole_e_Å": 0.22, "other_bonds_since_the_reactants": "Ge14–H148 formed"}, {"state": "the path's start", "is": "a minimum", "energy_eV": -0.52, "lengths_Å": {"Ge145–Ge11": 4.34, "Ge146–Ge10": 4.66, "Ge145–Ge146": 2.41}, "other_bonds_since_the_reactants": "Ge11–H149 formed"}, {"state": "the saddle", "is": "a saddle", "energy_eV": -0.04, "lengths_Å": {"Ge145–Ge11": 2.67, "Ge146–Ge10": 3.01, "Ge145–Ge146": 2.74}, "angles_deg": {"Ge146–Ge145–Ge11": 69, "Ge145–Ge146–Ge10": 175}, "imaginary_wavenumber_per_cm": 99, "stiff_vibrations_per_cm": [2043, 2115, 2144, 2145, 2199, 2200], "bonded_neighbours_Å": {"Ge10": "Ge22 2.51, Ge26 2.51, Ge9 2.52, Ge146 3.01", "Ge11": "Ge23 2.48, Ge27 2.48, Ge12 2.63, Ge145 2.67", "Ge145": "H150 1.52, H152 1.53, H151 1.54, Ge11 2.67, Ge146 2.74", "Ge146": "H149 1.51, H148 1.51, H147 1.51, Ge145 2.74, Ge10 3.01"}, "loewdin_charges_e": {"Ge10": -0.12, "Ge11": 0.07, "Ge145": 0.25, "Ge146": 0.36, "mean of all atoms": 0.03}, "gap_eV": {"r²SCAN+rVV10": 0.68, "HSE06-D3(BJ)": 1.02}, "dipole_e_Å": 0.14}, {"state": "the path's end", "is": "a minimum", "energy_eV": -1.55, "lengths_Å": {"Ge145–Ge11": 2.43, "Ge146–Ge10": 2.43, "Ge145–Ge146": 4.19}, "stiff_vibrations_per_cm": [2079, 2102, 2112, 2122, 2137, 2152], "bonded_neighbours_Å": {"Ge10": "Ge146 2.43, Ge26 2.46, Ge22 2.46, Ge9 2.49", "Ge11": "Ge145 2.43, Ge23 2.46, Ge27 2.47, Ge12 2.59", "Ge145": "H152 1.53, H150 1.53, H151 1.54, Ge11 2.43", "Ge146": "H149 1.52, H147 1.52, H148 1.53, Ge10 2.43"}, "loewdin_charges_e": {"Ge10": 0.01, "Ge11": -0.01, "Ge145": 0.25, "Ge146": 0.29, "mean of all atoms": 0.03}, "gap_eV": {"r²SCAN+rVV10": 0.51, "HSE06-D3(BJ)": 0.84}, "dipole_e_Å": -0.08}]}, "structures": {"about": "Positions in Å of the reacting groups and the atoms that hold them, with the vacuum along +z. The slab is periodic in its plane, so two bonded atoms may be printed a cell apart. The minima and saddles are r²SCAN+rVV10's.", "the path's start": "Ge9 0.98 8.00 14.91; Ge10 3.37 8.00 15.74; Ge11 8.92 8.01 15.01; Ge12 11.38 8.02 15.77; Ge22 3.91 6.13 14.13; Ge23 8.10 5.87 14.10; Ge26 3.91 9.87 14.13; Ge27 8.09 10.14 14.09; Ge145 9.30 6.14 18.91; Ge146 7.46 7.29 17.87; H147 6.42 6.41 17.18; H148 6.77 8.32 18.76; H149 8.06 8.19 16.71; H150 9.91 7.07 19.95; H151 8.78 4.87 19.58; H152 10.34 5.79 17.86", "the saddle": "Ge9 0.92 8.00 14.92; Ge10 3.34 8.00 15.62; Ge11 8.86 8.00 15.21; Ge12 11.43 8.00 15.77; Ge22 3.90 6.10 14.08; Ge23 8.13 5.89 14.12; Ge26 3.90 9.91 14.08; Ge27 8.13 10.11 14.13; Ge145 8.63 7.90 17.86; Ge146 6.16 7.96 16.68; H147 5.84 6.61 17.29; H148 5.83 9.22 17.46; H149 6.03 8.06 15.17; H150 9.45 9.15 18.12; H151 7.59 7.83 19.00; H152 9.45 6.62 17.98", "the path's end": "Ge9 0.76 7.99 14.85; Ge10 3.21 8.01 15.31; Ge11 8.80 7.99 15.35; Ge12 11.35 8.00 15.81; Ge22 3.97 6.01 14.09; Ge23 8.16 5.95 14.13; Ge26 3.95 9.99 14.05; Ge27 8.14 10.05 14.16; Ge145 7.56 7.83 17.43; Ge146 3.39 8.21 17.72; H147 3.71 6.86 18.37; H148 2.03 8.69 18.21; H149 4.45 9.24 18.09; H150 7.24 9.19 18.05; H151 6.22 7.15 17.12; H152 8.27 6.98 18.48"}, "run_times": ["relaxations with the learned potential PET-MAD and D3(BJ) (144 atoms): 27 s on 8 vCPUs (AMD EPYC).", "r²SCAN+rVV10 relaxation in our DFT code, with the learned potential PET-MAD choosing the steps, 10 runs (144 to 154 atoms): 70 to 1,697 s each on 16 vCPUs (AMD EPYC, Intel Xeon).", "r²SCAN+rVV10 single point in our DFT code, with a search for lower electronic states, 12 runs (144 to 152 atoms): 153 to 1,401 s each on 16 vCPUs (AMD EPYC, AMD EPYC 9755, Intel Xeon, Intel Xeon 6975P-C).", "search for the step's paths with the learned potential PET-MAD and D3(BJ) (152 atoms): 10,211 s on 16 vCPUs (AMD EPYC).", "r²SCAN+rVV10 relaxation of a molecule in our DFT code, with the learned potential PET-MAD choosing the steps (8 atoms): 21 s on 8 vCPUs (AMD EPYC).", "r²SCAN+rVV10 single point of a molecule in our DFT code, with a search for lower electronic states (8 atoms): 20 s on 8 vCPUs (AMD EPYC).", "r²SCAN+rVV10 search for saddles and their ends in our DFT code, with the learned potential PET-MAD choosing the steps (152 atoms): 1,764 s on 16 vCPUs (AMD EPYC).", "rev-vdW-DF2 single point of a molecule in our DFT code, with a search for lower electronic states (8 atoms): 14 s on 8 vCPUs (AMD EPYC).", "RPBE single point of a molecule in our DFT code, with a search for lower electronic states (8 atoms): 6 s on 8 vCPUs (AMD EPYC).", "HSE06-D3(BJ) single point of a molecule in our DFT code, with a search for lower electronic states (8 atoms): 18 s on 8 vCPUs (AMD EPYC).", "rev-vdW-DF2 single point in our DFT code, with a search for lower electronic states, 2 runs (144 to 152 atoms): 159 to 502 s each on 16 vCPUs (AMD EPYC, Intel Xeon Platinum 8375C).", "RPBE single point in our DFT code, with a search for lower electronic states, 2 runs (144 to 152 atoms): 130 to 449 s each on 16 vCPUs (AMD EPYC, AMD EPYC 9755).", "HSE06-D3(BJ) single point in our DFT code, with a search for lower electronic states (144 atoms): 44 s on one H200.", "rev-vdW-DF2 single points on 3 structures in our DFT code, with a search for lower electronic states (152 atoms): 698 s on 16 vCPUs (AMD EPYC).", "RPBE single points on 3 structures in our DFT code, with a search for lower electronic states (152 atoms): 782 s on 16 vCPUs (AMD EPYC).", "HSE06-D3(BJ) single points on 3 structures in our DFT code, with a search for lower electronic states (152 atoms): 110 s on one H200.", "r²SCAN+rVV10 force constants by finite differences in our DFT code, 4 runs (144 to 152 atoms): 1,836 to 3,421 s each on 16 vCPUs (AMD EPYC).", "r²SCAN+rVV10 force constants by finite differences in our DFT code (8 atoms): 106 s on 8 vCPUs (AMD EPYC).", "search for the lowest product with the learned potential PET-MAD and D3(BJ) (152 atoms): 424 s on 16 vCPUs (AMD EPYC).", "a run of our DFT code that needed more memory (152 atoms): 973 s on 16 vCPUs (AMD EPYC 9755).", "HSE06-D3(BJ) single point in our DFT code, with a search for lower electronic states (152 atoms): 917 s on 32 vCPUs (AMD EPYC)."]}